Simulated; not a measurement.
{"formula": "Ra2GdOsO6", "space_group": "Fm-3m", "property": "relaxed structure and formation energy", "method": {"name": "r²SCAN", "program": "dft", "known_error": "On oxides and halides in our tests, it missed measured formation enthalpies by 0.07 eV per atom and volumes by 1% on average."}, "notes": ["DFT took every step of the relaxation. No distortion of lower symmetry was looked for, except any that an order of spins or orbitals brings, so the crystal may be unstable against one.", "The values with spin–orbit coupling rest on a further run, with no atom moved and the spins started along c. All the others leave it out.", "The hull is built from a list of measured and predicted phases of these elements, in the same method. Most of those were relaxed by a learned potential and then loosely by DFT, which in a few left the potential's cell as it was.", "In our tests the cohesive energies of 22 transition metals missed by 0.4 eV per atom on average, and a compound carries its elements' errors in proportion.", "The formation energy is relative to bcc Ra, ferromagnetic hcp Gd, hcp Os and O₂ molecules.", "Our list of phases has no other structure of this formula, so none was compared.", "Nearly all the compounds of Ra from which the hull is built are copies of like elements' compounds, so a missing competing phase is likelier than usual.", "Radium has no stable isotope, so this crystal is radioactive.", "Its gap is called direct or indirect in the zone of the magnetic cell, which is twice as large as the crystal's primitive cell and folds its bands.", "The magnetic orders were compared without spin–orbit coupling, which is strong on Os, and can change which is lowest.", "r²SCAN can choose the wrong magnetic order, or give one to a crystal that really has none."], "caution": "Some of these results are doubtful; see the notes after them.", "structure": {"cell": {"a": 8.517}, "sites": [["Ra", "8c", 0.25, 0.25, 0.25], ["Gd", "4a", 0, 0, 0], ["Os", "4b", 0.5, 0.5, 0.5], ["O", "24e", 0.2678, 0, 0]], "relaxed_in": "r²SCAN", "before_relaxation": {"source": "a guess, made by putting other elements into another crystal's structure, with its cell estimated from like compounds, by learned potentials and a fit to DFT's volumes", "space_group": "Fm-3m", "cell": {"a": 8.55}, "sites": [["Ra", "8c", 0.25, 0.25, 0.25], ["Gd", "4a", 0, 0, 0], ["Os", "4b", 0.5, 0.5, 0.5], ["O", "24e", 0.2663, 0, 0]]}}, "values": {"formation_energy_eV_per_atom": -2.665, "energy_above_hull_meV_per_atom": 0, "cohesive_energy_eV_per_atom": 5.88, "band_gap_eV": 0.75, "gap_is_direct": false, "least_direct_gap_eV": 0.91, "density_g_per_cm3": 9.63, "volume_Å3_per_atom": 15.44, "magnetic_order": "antiferromagnetic", "kind_of_order_is_decided_in_this_method": true, "net_moment_μB_per_formula_unit": 0.0, "formation_energy_with_spin_orbit_eV_per_atom": -2.664, "band_gap_with_spin_orbit_eV": 0.77, "dimensions_of_bonding": 3, "is_polar": false, "nearest_neighbours_Å": {"Os–O": 1.98, "Gd–O": 2.28, "Ra–O": 3.01}, "neighbours": {"Ra": "12 O at 3.01 Å [RaO₁₂ cuboctahedron]", "Gd": "6 O at 2.28 Å [GdO₆ octahedron]", "Os": "6 O at 1.98 Å [OsO₆ octahedron]", "O": "1 Os at 1.98 Å, 1 Gd at 2.28 Å and 4 Ra at 3.01 Å"}, "shortest_distances_of_other_pairs_Å": {"Ra–Gd": 3.69, "Ra–Os": 3.69}, "lowest_mixture_of_other_formulas": [{"formula": "Ra11Os4O24", "space_group": "I4_1/a", "share_of_atoms": 0.65, "formation_energy_eV_per_atom": -2.256, "structure_is_by_analogy": true}, {"formula": "Gd2O3", "space_group": "Ia-3", "share_of_atoms": 0.25, "formation_energy_eV_per_atom": -3.722, "structure_is_from": "the Materials Project"}, {"formula": "Ra3Os2O9", "space_group": "R-3m", "share_of_atoms": 0.078, "formation_energy_eV_per_atom": -2.051, "structure_is_by_analogy": true}, {"formula": "Os", "share_of_atoms": 0.022}], "energy_above_that_mixture_meV_per_atom": -109}, "notes_on_the_results": {"notes": ["Through its 12 O, Ra shares faces with 6 Ra, 4 Gd and 4 Os, and corners with 12 Ra. Through its 6 O, Gd shares faces with 8 Ra, and corners with 6 Os. Through its 6 O, Os shares faces with 8 Ra, and corners with 6 Gd.", "The relaxed crystal is itself among the listed phases, one built by analogy with a form of Ba₂SmOsO₆.", "Without a U, the gap in r²SCAN of a compound with moments on an open d shell can be several times too narrow."]}, "run_times": {"relaxation_and_ground_state": ["r²SCAN single point, 10 runs (spin-polarised): from 24 s (10 atoms, 5×5×5 k-mesh, light settings) to 2.1 min (20 atoms, 64 k-points, light settings) on 4 vCPUs (Intel Xeon), summing to 10 min.", "r²SCAN single point (40 atoms, 32 k-points, spin-polarised, light settings): 57 s on 16 vCPUs (Intel Xeon).", "r²SCAN relaxation (10 atoms, 5×5×5 k-mesh, spin-polarised, 5 steps): 93 s on 4 vCPUs (Intel Xeon).", "r²SCAN single point with band energies, 2 runs (20 atoms, 108 k-points, spin-polarised): 30 s (bands at 12 k-points) and 51 s (bands at 67 k-points) on 16 vCPUs (Intel Xeon).", "r²SCAN single point with band energies (20 atoms, 36 k-points, bands at 11 k-points, spin-polarised): 72 s on 4 vCPUs (Intel Xeon).", "r²SCAN+SOC single point with band energies (20 atoms, 36 k-points, bands at 11 k-points): 4.2 min on 16 vCPUs (Intel Xeon).", "Together these used 2.6 vCPU-hours."]}}